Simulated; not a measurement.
{"formula": "C8H34Al2N6O16P4", "space_group": "P-1", "property": "Bader charges", "method": {"name": "r²SCAN+rVV10, with Bader's analysis of the density", "program": "our DFT code", "known_error": "In our tests on over 100 crystals, our DFT code's and VASP's mean charges of an element differed by 0.01 e in the median, and by about 0.3 e at most, in perchlorates, where our DFT code's match a calculation with all the electrons."}, "notes": ["Sites are numbered by element in the order of the structure's list, and are given only where an element's atoms differ by 0.05 e or more.", "A Bader charge is not an oxidation state: in a salt it's usually smaller, and in an alloy it also counts how the atoms share the space.", "Our own script averages the atoms' charges, and gives any maximum of the density on a bond between two like atoms of a non-metal or metalloid to those atoms.", "The remaining notes are on the crystal's structure and ground state.", "The gap in r²SCAN+rVV10 is typically 20 to 30% too narrow, by our tests."], "structure": {"cell": {"a": 8.529, "b": 8.926, "c": 9.163, "alpha": 97.94, "beta": 116.45, "gamma": 99.35}, "sites": [["N", "2i", 0.0535, 0.2362, 0.0335], ["N", "2i", 0.2035, 0.083, 0.478], ["N", "2i", 0.2311, 0.643, 0.4546], ["H", "2i", -0.0018, 0.4492, 0.0959], ["H", "2i", 0.017, 0.1154, 0.6504], ["H", "2i", 0.0336, 0.3364, 0.244], ["H", "2i", 0.0796, 0.8255, 0.0317], ["H", "2i", 0.075, 0.934, 0.6565], ["H", "2i", 0.0906, 0.2716, 0.9468], ["H", "2i", 0.0981, 0.6463, 0.3782], ["H", "2i", 0.128, 0.1593, 0.0909], ["H", "2i", 0.2282, 0.0672, 0.3752], ["H", "2i", 0.2213, 0.2025, 0.5222], ["H", "2i", 0.2255, 0.546, 0.5072], ["H", "2i", 0.2945, 0.0374, 0.5699], ["H", "2i", 0.2722, 0.7021, 0.2586], ["H", "2i", 0.299, 0.7446, 0.5505], ["H", "2i", 0.3364, 0.4657, 0.1678], ["H", "2i", 0.357, 0.3951, 0.3435], ["H", "2i", 0.4653, 0.6772, 0.4262], ["Al", "2i", 0.4703, 0.7448, 0.001], ["C", "2i", 0.0136, 0.0024, 0.4239], ["C", "2i", 0.0823, 0.3751, 0.1602], ["C", "2i", 0.2821, 0.461, 0.2555], ["C", "2i", 0.3199, 0.6289, 0.3474], ["P", "2i", 0.2541, 0.4193, 0.7553], ["P", "2i", 0.3911, 0.0253, 0.1598], ["O", "2i", 0.1058, 0.36, 0.7978], ["O", "2i", 0.1908, 0.381, 0.5676], ["O", "2i", 0.2364, 0.0354, 0.1986], ["O", "2i", 0.3253, 0.5999, 0.8201], ["O", "2i", 0.3459, 0.8517, 0.0625], ["O", "2i", 0.3777, 0.1288, 0.0329], ["O", "2i", 0.4152, 0.3447, 0.8404], ["O", "2i", 0.4219, 0.9279, 0.6894]], "relaxed_in": "r²SCAN+rVV10", "starting_structure": "a measured one from the Crystallography Open Database"}, "values": {"mean_charges_e": {"N": -1.2, "H": 0.3, "Al": 2.59, "C": 0.23, "P": 3.89, "O": -1.6}, "charges_of_unlike_sites_e": {"H1": 0.07, "H2": 0.09, "H3": 0.07, "H4": 0.49, "H5": 0.06, "H6": 0.52, "H7": 0.51, "H8": 0.52, "H9": 0.53, "H10": 0.52, "H11": 0.53, "H12": 0.52, "H13": 0.05, "H14": 0.52, "H15": 0.05, "H16": 0.01, "H17": 0.04, "C1": 0.3, "C2": 0.3, "C3": 0.02, "C4": 0.32, "O1": -1.55, "O2": -1.55, "O3": -1.55, "O4": -1.65, "O5": -1.64, "O6": -1.65, "O7": -1.65, "O8": -1.56}, "mean_basin_volumes_Å3": {"N": 13.6, "H": 4.2, "Al": 3.5, "C": 8.1, "P": 2.8, "O": 17.7}}, "ground_state": {"method": "r²SCAN+rVV10", "program": "our DFT code", "energy_above_hull_meV_per_atom": 52, "magnetic_order": "none"}, "run_times": {"this_property": ["Our DFT code, r²SCAN+rVV10 single point with Bader charges (70 atoms, 72 k-points): 45 s on 16 vCPUs (AMD EPYC)."]}}